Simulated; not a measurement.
{"formula": "Na2HfReO6", "space_group": "I4/m", "property": "optical response and colour of a metal", "method": {"name": "r²SCAN", "program": "dft", "known_error": "In our tests on 21 metals, its reflectance near 633 nm missed the measured one by 4 percentage points in the median, but by 19 to 28 in copper, TiN and AuAl₂, and in an earlier test by 38 in VN."}, "notes": ["The spectrum is that of independent particles, without local fields or spin–orbit coupling. The free electrons' damping isn't calculated, but taken as 0.1 eV. The transitions between bands are smeared by 0.1 eV, and their lifetimes, which would smooth peaks and dips, are left out.", "A reflectance is a flat surface's at normal incidence, and the colour is that of its mirror reflection in daylight. They and ε are means over polarisations. The film is free-standing and has that mean ε, and the sunlight is AM1.5G. The sphere is far smaller than the wavelength, and a value for a range is a mean over photon energy. The dip is the lowest clear local minimum from 390 to 750 nm, and its place is only rough.", "These are the figures of the magnetic order that is given, and can change much with that order. The plasma energy and colour can be far off if the moments are false.", "The lowest plasmon is taken as the first energy at which ε₁ rises through zero with an ε₂ under 2, or under 5 if that zero is sharp. The strongest peak of energy loss can lie far higher.", "The remaining notes are on the crystal's structure and ground state.", "Without a U, r²SCAN can turn an insulating oxide or halide with moments into a metal.", "r²SCAN can give a metal moments that are too large, or that the real one lacks, and can choose the wrong order."], "values": {"unscreened_plasma_energy_of_free_electrons_eV": 3.37, "least_unscreened_plasma_energy_over_polarisations_eV": 3.29, "polarisation_of_plasmon_and_onset": "none, as they are those of the mean ε", "lowest_plasmon_eV": 1.53, "interband_onset_eV": null, "width_of_clear_window_above_plasmon_eV": 1.64, "reflectance_percent": {"450 nm": 16, "550 nm": 9, "633 nm": 4, "650 nm": 4}, "permittivity_at_633_nm": {"ε1": 2.3, "ε2": 0.15}, "dip_in_reflectance": {"wavelength_nm": 720, "reflectance_percent": 1}, "interband_ε2": {"0.5 eV": 1.3, "0.75 eV": 0.45, "1 eV": 0.19, "1.25 eV": 0.06, "1.5 eV": 0.01, "2 eV": 0.0, "3 eV": 0.64, "5 eV": 2.3}, "colour_CIELAB": {"L*": 35, "a*": -4, "b*": -18, "C*": 19}, "sunlight_absorbed_by_an_opaque_piece_percent": 62, "daylight_through_a_10_nm_film_percent": 97, "width_of_hyperbolic_range_eV": 0.0, "absorption_of_a_small_sphere_in_water_um2_per_um3": {"400 to 700 nm": 1.1, "700 to 1350 nm": 29}, "mean_interband_ε2_from_800_to_2500_nm": 0.3}, "structure": {"cell": {"a": 5.492, "c": 7.916}, "sites": [["Na", "4d", 0, 0.5, 0.25], ["Hf", "2a", 0, 0, 0], ["Re", "2b", 0, 0, 0.5], ["O", "4e", 0, 0, 0.2599], ["O", "8h", 0.2113, 0.3104, 0]], "relaxed_in": "r²SCAN", "starting_structure": "a calculated one from the Open Quantum Materials Database"}, "ground_state": {"method": "r²SCAN", "program": "dft", "energy_above_hull_meV_per_atom": 37, "magnetic_order": "ferromagnetic"}, "notes_on_the_results": {"notes": ["The free electrons' plasma energy is 3.37 eV (3.3 across c and 3.5 along c). With the transitions between bands, the lowest plasmon lies at 1.53 eV, where the mean ε₁ rises through zero and ε₂, with the free electrons' part, is 0.32. By axis, the lowest plasmons are: 1.50 eV across c and 1.60 eV along c.", "Up to 8 eV, the mean ε₂ of the transitions between bands has local peaks of 9.3 at 3.9 eV and 5.8 at 7.4 eV. It is already over 1 at 0.3 eV, the lowest energy that is looked at, so no onset is given. But it falls under 1 higher up. Counting only energies below 5 eV, it stays there longest from 0.55 eV, and that stretch ends at 3.17 eV. It stays under 1 from the plasmon up to 3.17 eV, which is a clear window of 1.64 eV.", "At 633 nm, depending on the polarisation, it reflects 5% across c and 3% along c, a contrast of 2 points.", "Between 0.5 and 5 eV, a small sphere of it in water absorbs with its most prominent peak at 1.18 eV, where its cross-section for each volume is 127 μm² per μm³ and ε is −3.3 + 0.75i for the polarisation that absorbs most. The sphere's plasmon needs ε₁ near −3.5 and a small ε₂.", "From 4.36 eV to 4.53 eV, ε₁ is negative for one polarisation and positive for another, and that is the widest of several such stretches. But to count as hyperbolic it has to be larger in size than ε₂ in both, and no such range is 0.05 eV wide. Within that stretch it comes nearest at 4.45 eV, where ε is −0.18 + 4.2i across c and 0.16 + 4.1i along c.", "The remaining notes are on the crystal's structure and ground state.", "Spin–orbit coupling takes the ground state's largest spin moment from 0.18 to 0.07 μB."]}, "run_times": {"this_property": ["r²SCAN single point with independent-particle optics (10 atoms, 9×9×9 k-mesh, 99 bands, k·p interpolation between the k-points, spin-polarised): 20 s on 16 vCPUs (AMD EPYC)."]}}